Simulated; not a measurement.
{"formula": "Cu3AsS4", "space_group": "P-43m", "property": "surface energy and work function", "of": {"face": "(1 0 0)", "termination": "half a plane of Cu, with 2 S at 1.30 Å beneath it as cut"}, "method": {"name": "r²SCAN on a slab", "program": "dft", "known_error": "In our r²SCAN tests, work functions were 0.2 eV too low on average and up to 0.7 (37 faces of 16 crystals), and five elements' mean surface energies within 21% of measurement; compounds' are untested."}, "notes": ["The surface stress is rough: in our test on one face of a metal, it went from 0.8 to 1.9 N/m with the mesh and the thickness.", "The cut leaves half of one plane on each side, and a face that ends in a whole plane can have very different values.", "The cut breaks 14.5 Cu–S (2.27 Å) bonds per nm², for the two new faces together.", "The slab is bare and stoichiometric. A learned potential (PET-OMat) chose its cut and starting positions, from which r²SCAN relaxed it. A reconstruction may have been missed, and no other thickness was tried.", "The remaining notes are on the crystal's structure and ground state.", "A real form can lie above another if it is made at high pressure or temperature. DFT can also misrank two forms, as r²SCAN puts rutile above anatase, and hcp Co above bcc.", "r²SCAN puts Cu's and Ag's filled d levels too high, so such a compound's gap is typically 0.6 to 1.1 eV too narrow, and can close."], "caution": "Some of these results are doubtful; see the notes after them.", "structure": {"cell": {"a": 5.259}, "sites": [["Cu", "3c", 0, 0.5, 0.5], ["As", "1a", 0, 0, 0], ["S", "4e", 0.2525, 0.2525, 0.2525]], "relaxed_in": "r²SCAN", "starting_structure": "a calculated one from the Materials Project", "slab": {"atoms": 24, "thickness_A": 15.8, "surface_cell": {"a": 5.26, "b": 5.26, "gamma": 90.0}}}, "values": {"surface_energy_J_per_m2": 0.47, "work_function_eV": 4.93, "tensile_surface_stress_averaged_over_directions_N_per_m": 0.0, "outer_atoms_move_out_from_slab_middle_A": {"Cu": -1.05}}, "ground_state": {"method": "r²SCAN", "program": "dft", "energy_above_hull_meV_per_atom": 37, "magnetic_order": "none"}, "notes_on_the_results": {"notes": ["Relaxing moves Cu atoms by up to 1.1 Å, so the values are of a face that has rearranged, and may no longer end as it was cut.", "The remaining notes are on the crystal's structure and ground state.", "Another structure of this formula, one built by analogy with a form of Cu₃SbS₄, in space group I-42m, lies 14 meV per atom below the crystal."]}, "run_times": {"this_property": ["The learned potential PET-OMat, first guess at the structure, which DFT may not use (8 atoms): 9 s on 4 vCPUs (AMD EPYC).", "The learned potential PET-OMat, screening and relaxations of candidate slabs, 3 runs (at most 112 atoms): from 34 s (1 face) to 2.8 min (9 faces) on 16 vCPUs (AMD EPYC), summing to 4.2 min.", "r²SCAN relaxation in a fixed cell, 3 runs (cell with vacuum, 5 steps): from 19 s (24 atoms, 49 k-points) to 48 s (24 atoms, 35 k-points) on 16 vCPUs (AMD EPYC), summing to 98 s.", "r²SCAN single point, 3 runs (cell with vacuum): from 27 s (24 atoms, 121 k-points) to 50 s (24 atoms, 88 k-points) on 16 vCPUs (AMD EPYC), summing to 1.8 min.", "r²SCAN single point, 3 runs (8 atoms): from 31 s (1,573 k-points) to 84 s (1,584 k-points) on 4 vCPUs (AMD EPYC), summing to 3.1 min.", "Together these used 2.3 vCPU-hours.", "These runs were for 3 cuts of its faces together."]}}